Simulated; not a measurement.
{"material": "ScGe on 6H-SiC(000-1)", "family": "contacts to silicon carbide", "design": {"semiconductor": "6H-SiC", "face": "(000-1)", "contact": "ScGe"}, "name": "ScGe on 6H-SiC(000-1)", "semiconductor": "6H-SiC", "semiconductor_face": "(000-1)", "contact": "ScGe", "contact_structure": "CrB type", "contact_space_group": "Cmcm", "spin": "none, so any magnetic order is left out", "terminating_element": null, "segregated_element": null, "method": "Periodic cells of alternating semiconductor and contact, each with two interfaces and its own orientation of the contact, which takes the strain. The learned potential PET-MAD chose each cell's endings and arrangement. Our DFT code then relaxed all but the semiconductor's middle in r²SCAN (PAW, 480 eV). A barrier joins r²SCAN's Fermi level to the bulk's HSE06 band edges through the electrostatic potential in that middle, with spin–orbit coupling in the valence edge. It is the named face's, and the interface energy is the mean of that face's and the opposite one's. The interface energy is against the bulk semiconductor and the strained contact, whose strain energy is the learned potential's, at the chemical potentials given, which are in the middle of any range that is left free, and against the pure element for any added atoms. That with no reservoir has each cell at the potentials that favour it least, of those that the two crystals allow. A relaxation has settled once its forces are under 0.12 eV/Å and the next step promises under 0.03 eV, or once they are under 0.35 eV/Å and two steps have gained under 0.03 eV.", "check_against_measurements": {"summary": "This method failed its comparison with measurements on such contacts. Against 8 published barriers of cleanly laid or reacted contacts on bare 6H-SiC, it was 0.39 eV off (root mean square), and 0.18 eV too high on average. Seven more, on oxygen-covered 3C-SiC, were 0.71 eV too low. Over all 15, the difference between two contacts was 0.51 eV off, which is worse than the 0.41 eV of predicting none, and had the right sign in only 12 of 23 pairs that differ by 0.2 eV or more. Most compounds, and interface energies, are unchecked. The calculated gaps are 0.11 to 0.14 eV under the measured ones in Hara's thesis (Kyoto University). So these values are this method's, and aren't known to be a real contact's.", "properties": {}}, "notes": ["on this polar face the barrier is rough, as the potential's slope in the semiconductor's middle is followed in a straight line to the face", "every interface is clean and at 0 K; the search lets the outer 3 to 4 Å of each crystal mix, which for a reactive metal can take up most or all of the contact, as that may be only 11 Å thick", "the search is short and can miss the lowest arrangement, and the barriers have no image lowering or band bending", "the k-mesh is shifted to leave out the zone's centre, so states at a band's very edge aren't sampled; a negative barrier means that the Fermi level lies in the band, and its size is rough", "VASP supplied the band edges' small steps from the k-mesh to the true extrema, and the spin–orbit shift", "the search could add or remove outer atoms, so the element that meets the contact needn't be the one that usually ends this face"], "electron_barrier_eV": 1.15, "hole_barrier_eV": 1.76, "hse06_band_gap_eV": 2.91, "interface_energy_J_per_m2": 1.69, "interface_energy_with_no_reservoir_J_per_m2": 2.23, "values_are": "means over the cells", "cells_without_a_result": 0, "barrier_standard_error_eV": 0.17, "barrier_standard_error_is": "from these cells' scatter", "chemical_potentials_against_the_elements_eV": {"Si": -0.36, "C": -0.36, "Sc": -0.91, "Ge": -0.91}, "cells": [{"contact_face": "(001)", "contact_strains_percent": [3.7, -2.3], "area_angstrom2": 41.0, "formula": "C45Ge14Sc17Si47", "electron_barrier_eV": 0.98, "hole_barrier_eV": 1.93, "interface_energy_J_per_m2": 1.62, "rough_electron_barrier_at_the_opposite_face_eV": 1.33, "k_mesh": [6, 4, 1], "largest_force_eV_per_angstrom": 0.063, "relaxation_settled": true, "thickest_mixed_layer_angstrom": 0.1, "contact_atoms": 31, "contact_atoms_over_3.6_angstrom_from_the_semiconductors": 21, "structure_from_the_learned_potential": {"lattice_angstrom": [[4.615, 2.664, 0.0], [-6.153, 5.329, 0.0], [-1.466, -1.748, 38.691]], "species": ["Sc", "Ge", "Sc", "Ge", "Sc", "Sc", "Si", "Ge", "Si", "Si", "Si", "Si", "Si", "Si", "C", "C", "C", "C", "C", "Si", "Si", "Si", "Si", "Si", "C", "C", "C", "C", "C", "Si", "Si", "Si", "Si", "Si", "C", "C", "C", "C", "C", "Si", "Si", "Si", "Si", "Si", "C", "C", "C", "C", "C", "Si", "Si", "Si", "Si", "Si", "C", "C", "C", "C", "C", "Si", "Si", "Si", "Si", "Si", "C", "C", "C", "C", "C", "Si", "Si", "Si", "Si", "Si", "C", "C", "C", "C", "C", "Si", "Si", "Si", "Si", "Si", "C", "C", "C", "C", "C", "Si", "Si", "Si", "Si", "Si", "C", "C", "C", "C", "C", "Sc", "Sc", "Sc", "Ge", "Ge", "Sc", "Ge", "Sc", "Ge", "Ge", "Sc", "Sc", "Sc", "Sc", "Ge", "Ge", "Ge", "Ge", "Sc", "Sc", "Sc", "Sc", "Ge", "Ge"], "cartesian_positions_angstrom": [[1.563, 3.857, -15.158], [-1.417, 3.478, -15.006], [-1.538, 6.515, -14.985], [-4.459, 6.032, -14.92], [-0.234, 1.722, -13.248], [-3.36, 4.133, -13.067], [-0.72, 4.863, -12.868], [3.031, 1.913, -12.854], [1.491, 3.963, -12.555], [-4.617, 4.465, -10.493], [-0.018, 1.774, -10.425], [-1.489, 4.454, -10.413], [3.053, 1.785, -10.368], [1.55, 4.402, -10.307], [-3.059, 3.561, -9.837], [-1.532, 6.233, -9.808], [1.529, 0.888, -9.768], [-0.01, 3.549, -9.72], [3.083, 3.539, -9.705], [-3.071, 3.564, -7.896], [-1.534, 6.224, -7.89], [-4.62, 6.219, -7.878], [-0.009, 3.551, -7.849], [3.078, 3.547, -7.837], [-3.072, 5.333, -7.27], [0.005, 5.34, -7.266], [-1.533, 7.989, -7.244], [-1.549, 2.668, -7.241], [1.533, 2.66, -7.236], [-3.073, 5.329, -5.36], [-1.542, 2.667, -5.346], [0.004, 5.335, -5.359], [0.004, -0.003, -5.349], [1.537, 2.661, -5.345], [1.542, 0.885, -4.721], [-3.078, 3.556, -4.721], [-1.537, 6.215, -4.723], [3.078, 3.552, -4.721], [-0.001, 3.557, -4.723], [1.538, 0.888, -2.831], [-3.077, 3.553, -2.831], [-1.538, 6.217, -2.831], [3.077, 3.553, -2.831], [0.0, 3.553, -2.831], [0.0, 1.776, -2.204], [-4.615, 4.441, -2.204], [-3.077, 7.105, -2.204], [1.538, 4.441, -2.204], [-1.538, 4.441, -2.204], [0.0, 1.776, -0.317], [-4.615, 4.441, -0.317], [-3.077, 7.105, -0.317], [1.538, 4.441, -0.317], [-1.538, 4.441, -0.317], [-3.077, 5.329, 0.307], [-1.538, 2.664, 0.307], [0.0, 5.329, 0.307], [0.0, 0.0, 0.307], [1.538, 2.664, 0.307], [-3.077, 5.329, 2.2], [-1.538, 2.664, 2.2], [0.0, 5.329, 2.2], [0.0, 0.0, 2.2], [1.538, 2.664, 2.2], [0.0, 1.776, 2.831], [-4.615, 4.441, 2.831], [-3.077, 7.105, 2.831], [1.538, 4.441, 2.831], [-1.538, 4.441, 2.831], [-0.001, 1.775, 4.718], [-4.615, 4.438, 4.717], [-3.077, 7.104, 4.718], [1.538, 4.437, 4.717], [-1.538, 4.439, 4.72], [1.537, 0.886, 5.346], [-3.078, 3.548, 5.347], [-1.538, 6.216, 5.348], [3.077, 3.551, 5.348], [0.001, 3.55, 5.35], [1.531, 0.885, 7.227], [-1.541, 6.216, 7.23], [-3.079, 3.543, 7.23], [3.081, 3.553, 7.234], [0.007, 3.549, 7.236], [-3.085, 5.32, 7.839], [-1.534, 2.67, 7.852], [1.551, 2.657, 7.863], [-0.005, -0.001, 7.862], [-0.006, 5.321, 7.868], [-3.121, 5.312, 9.712], [-1.498, 2.724, 9.746], [1.606, 2.612, 9.761], [-0.042, 5.329, 9.763], [4.596, 2.65, 9.769], [-1.599, 6.192, 10.378], [-3.092, 3.551, 10.414], [0.058, 3.518, 10.426], [3.1, 3.616, 10.425], [-4.62, 6.174, 10.434], [1.503, 4.461, 11.831], [0.075, 1.58, 12.128], [-3.357, 4.91, 12.376], [-1.331, 6.608, 12.438], [-1.894, 2.857, 14.058], [2.92, 2.453, 14.37], [-4.953, 5.703, 14.435], [-0.233, 5.135, 14.475], [1.718, 4.238, 16.162], [-1.425, 6.874, 16.242], [-0.024, 2.074, 16.185], [-3.06, 4.65, 16.194], [-0.136, 5.203, 18.075], [2.921, 2.563, 18.1], [-1.808, 3.018, 18.089], [-4.897, 5.685, 18.077], [1.686, 4.248, 19.961], [-1.379, 6.919, 19.949], [0.033, 2.038, 19.956], [-3.047, 4.721, 19.924], [-0.135, 5.26, 21.831], [2.963, 2.576, 21.852], [-1.801, 3.08, 21.804], [-4.832, 5.683, 21.822]]}, "structure_relaxed_in_r2scan": {"lattice_angstrom": [[4.615, 2.664, 0.0], [-6.153, 5.329, 0.0], [-1.439, -1.801, 38.691]], "species": ["Sc", "Ge", "Sc", "Ge", "Sc", "Sc", "Si", "Ge", "Si", "Si", "Si", "Si", "Si", "Si", "C", "C", "C", "C", "C", "Si", "Si", "Si", "Si", "Si", "C", "C", "C", "C", "C", "Si", "Si", "Si", "Si", "Si", "C", "C", "C", "C", "C", "Si", "Si", "Si", "Si", "Si", "C", "C", "C", "C", "C", "Si", "Si", "Si", "Si", "Si", "C", "C", "C", "C", "C", "Si", "Si", "Si", "Si", "Si", "C", "C", "C", "C", "C", "Si", "Si", "Si", "Si", "Si", "C", "C", "C", "C", "C", "Si", "Si", "Si", "Si", "Si", "C", "C", "C", "C", "C", "Si", "Si", "Si", "Si", "Si", "C", "C", "C", "C", "C", "Sc", "Sc", "Sc", "Ge", "Ge", "Sc", "Ge", "Sc", "Ge", "Ge", "Sc", "Sc", "Sc", "Sc", "Ge", "Ge", "Ge", "Ge", "Sc", "Sc", "Sc", "Sc", "Ge", "Ge"], "cartesian_positions_angstrom": [[1.49, 3.893, -15.143], [-1.48, 3.495, -15.002], [-1.581, 6.544, -14.973], [-4.523, 6.044, -14.892], [-0.289, 1.74, -13.236], [-3.424, 4.17, -13.06], [-0.7, 4.786, -12.916], [2.976, 1.937, -12.855], [1.518, 3.972, -12.544], [-4.6, 4.47, -10.51], [-0.01, 1.771, -10.46], [-1.492, 4.442, -10.39], [3.049, 1.774, -10.357], [1.557, 4.402, -10.28], [-3.049, 3.551, -9.805], [-1.529, 6.225, -9.822], [1.532, 0.889, -9.758], [-0.006, 3.548, -9.721], [3.092, 3.53, -9.703], [-3.065, 3.559, -7.884], [-1.53, 6.221, -7.897], [-4.617, 6.217, -7.88], [-0.004, 3.545, -7.85], [3.084, 3.542, -7.84], [-3.066, 5.331, -7.261], [0.006, 5.336, -7.26], [-1.529, 7.984, -7.241], [-1.541, 2.662, -7.232], [1.536, 2.659, -7.228], [-3.072, 5.329, -5.359], [-1.54, 2.664, -5.344], [0.003, 5.334, -5.357], [0.005, -0.005, -5.349], [1.536, 2.661, -5.344], [1.542, 0.885, -4.717], [-3.076, 3.555, -4.719], [-1.536, 6.215, -4.719], [3.079, 3.55, -4.716], [-0.001, 3.557, -4.718], [1.538, 0.888, -2.831], [-3.077, 3.553, -2.831], [-1.538, 6.217, -2.831], [3.077, 3.553, -2.831], [0.0, 3.553, -2.831], [0.0, 1.776, -2.204], [-4.615, 4.441, -2.204], [-3.077, 7.105, -2.204], [1.538, 4.441, -2.204], [-1.538, 4.441, -2.204], [0.0, 1.776, -0.317], [-4.615, 4.441, -0.317], [-3.077, 7.105, -0.317], [1.538, 4.441, -0.317], [-1.538, 4.441, -0.317], [-3.077, 5.329, 0.307], [-1.538, 2.664, 0.307], [0.0, 5.329, 0.307], [0.0, 0.0, 0.307], [1.538, 2.664, 0.307], [-3.077, 5.329, 2.2], [-1.538, 2.664, 2.2], [0.0, 5.329, 2.2], [0.0, 0.0, 2.2], [1.538, 2.664, 2.2], [0.0, 1.776, 2.831], [-4.615, 4.441, 2.831], [-3.077, 7.105, 2.831], [1.538, 4.441, 2.831], [-1.538, 4.441, 2.831], [-0.001, 1.774, 4.716], [-4.616, 4.438, 4.716], [-3.077, 7.103, 4.718], [1.539, 4.437, 4.716], [-1.538, 4.436, 4.719], [1.536, 0.885, 5.344], [-3.079, 3.548, 5.345], [-1.538, 6.214, 5.347], [3.077, 3.551, 5.348], [0.003, 3.548, 5.349], [1.531, 0.882, 7.229], [-1.542, 6.213, 7.233], [-3.079, 3.541, 7.231], [3.08, 3.55, 7.236], [0.006, 3.544, 7.237], [-3.086, 5.318, 7.84], [-1.536, 2.665, 7.856], [1.552, 2.655, 7.861], [-0.006, -0.004, 7.866], [-0.004, 5.317, 7.862], [-3.117, 5.308, 9.714], [-1.507, 2.7, 9.749], [1.59, 2.612, 9.76], [-0.044, 5.318, 9.758], [4.596, 2.641, 9.773], [-1.592, 6.185, 10.372], [-3.093, 3.54, 10.408], [0.047, 3.506, 10.424], [3.084, 3.598, 10.44], [-4.621, 6.175, 10.435], [1.471, 4.468, 11.825], [0.074, 1.557, 12.13], [-3.356, 4.925, 12.37], [-1.313, 6.576, 12.43], [-1.915, 2.852, 14.095], [2.96, 2.476, 14.371], [-4.936, 5.771, 14.428], [-0.254, 5.152, 14.485], [1.714, 4.264, 16.174], [-1.415, 6.891, 16.231], [-0.021, 2.091, 16.181], [-3.062, 4.695, 16.21], [-0.127, 5.236, 18.091], [2.931, 2.594, 18.092], [-1.8, 3.052, 18.1], [-4.889, 5.729, 18.093], [1.693, 4.257, 19.972], [-1.375, 6.958, 19.954], [0.035, 2.057, 19.978], [-3.052, 4.75, 19.938], [-0.137, 5.284, 21.83], [2.964, 2.588, 21.88], [-1.815, 3.104, 21.816], [-4.825, 5.709, 21.844]]}}, {"contact_face": "(111)", "contact_strains_percent": [3.1, -3.3], "area_angstrom2": 57.4, "formula": "C63Ge17Sc21Si65", "electron_barrier_eV": 0.98, "hole_barrier_eV": 1.93, "interface_energy_J_per_m2": 1.7, "rough_electron_barrier_at_the_opposite_face_eV": 0.93, "k_mesh": [6, 4, 1], "largest_force_eV_per_angstrom": 0.086, "relaxation_settled": true, "thickest_mixed_layer_angstrom": 0.0, "contact_atoms": 38, "contact_atoms_over_3.6_angstrom_from_the_semiconductors": 22, "structure_from_the_learned_potential": {"lattice_angstrom": [[4.615, 2.664, 0.0], [-7.692, 7.993, 0.0], [-2.666, 4.375, 36.02]], "species": ["Sc", "Sc", "Ge", "Ge", "Sc", "Ge", "Ge", "Sc", "Sc", "Si", "Sc", "Si", "Si", "Si", "Si", "Si", "Si", "Si", "Si", "C", "C", "C", "C", "C", "C", "C", "Si", "Si", "Si", "Si", "Si", "Si", "Si", "C", "C", "C", "C", "C", "C", "C", "Si", "Si", "Si", "Si", "Si", "Si", "Si", "C", "C", "C", "C", "C", "C", "C", "Si", "Si", "Si", "Si", "Si", "Si", "Si", "C", "C", "C", "C", "C", "C", "C", "Si", "Si", "Si", "Si", "Si", "Si", "Si", "C", "C", "C", "C", "C", "C", "C", "Si", "Si", "Si", "Si", "Si", "Si", "Si", "C", "C", "C", "C", "C", "C", "C", "Si", "Si", "Si", "Si", "Si", "Si", "Si", "C", "C", "C", "C", "C", "C", "C", "Si", "Si", "Si", "Si", "Si", "Si", "Si", "C", "C", "C", "C", "C", "C", "C", "Si", "Si", "Si", "Si", "Si", "Si", "Si", "C", "C", "C", "C", "C", "C", "C", "Sc", "Sc", "Sc", "Ge", "Sc", "Sc", "Ge", "Ge", "Ge", "Ge", "Sc", "Sc", "Sc", "Sc", "Ge", "Ge", "Ge", "Ge", "Sc", "Sc", "Sc", "Sc", "Ge", "Ge", "Ge", "Ge", "Sc", "Sc"], "cartesian_positions_angstrom": [[-0.208, 7.628, -15.338], [3.682, 3.632, -15.216], [-2.808, 6.768, -15.172], [1.099, 2.751, -15.175], [1.418, 5.142, -13.243], [-0.631, 3.382, -13.282], [-4.623, 7.215, -13.112], [-2.632, 9.055, -12.988], [-2.041, 5.783, -12.741], [-0.01, 7.48, -12.682], [1.618, 1.609, -12.658], [3.656, 3.555, -12.471], [-6.098, 7.137, -10.457], [-1.556, 4.37, -10.422], [-3.079, 7.129, -10.425], [0.014, 7.115, -10.396], [3.126, 1.857, -10.374], [1.543, 4.4, -10.398], [-0.072, 1.749, -10.324], [-3.04, 8.912, -9.818], [-1.546, 6.198, -9.833], [1.554, 0.921, -9.832], [-3.093, 3.523, -9.752], [-4.602, 6.243, -9.771], [-0.019, 3.533, -9.767], [3.048, 3.558, -9.632], [-1.543, 6.204, -7.897], [-3.058, 8.89, -7.891], [1.548, 0.905, -7.888], [-4.61, 6.226, -7.881], [-3.082, 3.544, -7.862], [-0.01, 3.548, -7.861], [3.07, 3.557, -7.794], [-4.606, 8.008, -7.277], [-1.533, 7.987, -7.277], [-3.078, 5.33, -7.264], [-0.01, 5.326, -7.258], [-7.671, 7.993, -7.255], [1.524, 2.661, -7.229], [-1.546, 2.675, -7.222], [-4.611, 7.998, -5.362], [-3.076, 5.33, -5.358], [-1.536, 7.991, -5.363], [-1.538, 2.671, -5.335], [-0.004, 5.331, -5.352], [0.011, -0.004, -5.349], [1.534, 2.66, -5.338], [1.543, 0.884, -4.72], [-4.615, 6.22, -4.733], [-3.072, 8.878, -4.728], [-3.081, 3.555, -4.721], [-1.541, 6.218, -4.726], [3.081, 3.55, -4.723], [0.002, 3.557, -4.715], [1.538, 0.888, -2.831], [-4.615, 6.217, -2.831], [-3.077, 8.882, -2.831], [-3.077, 3.553, -2.831], [-1.538, 6.217, -2.831], [3.077, 3.553, -2.831], [0.0, 3.553, -2.831], [0.0, 1.776, -2.204], [-6.153, 7.105, -2.204], [-4.615, 9.77, -2.204], [0.0, 7.105, -2.204], [-3.077, 7.105, -2.204], [1.538, 4.441, -2.204], [-1.538, 4.441, -2.204], [0.0, 1.776, -0.317], [-6.153, 7.105, -0.317], [-4.615, 9.77, -0.317], [0.0, 7.105, -0.317], [-3.077, 7.105, -0.317], [1.538, 4.441, -0.317], [-1.538, 4.441, -0.317], [-4.615, 7.993, 0.307], [-3.077, 5.329, 0.307], [-1.538, 7.993, 0.307], [-1.538, 2.664, 0.307], [0.0, 5.329, 0.307], [0.0, 0.0, 0.307], [1.538, 2.664, 0.307], [-4.615, 7.993, 2.2], [-3.077, 5.329, 2.2], [-1.538, 7.993, 2.2], [-1.538, 2.664, 2.2], [0.0, 5.329, 2.2], [0.0, 0.0, 2.2], [1.538, 2.664, 2.2], [0.0, 1.776, 2.831], [-6.153, 7.105, 2.831], [-4.615, 9.77, 2.831], [0.0, 7.105, 2.831], [-3.077, 7.105, 2.831], [1.538, 4.441, 2.831], [-1.538, 4.441, 2.831], [0.0, 1.775, 4.72], [-6.154, 7.105, 4.715], [-4.614, 9.773, 4.718], [0.0, 7.101, 4.716], [-3.076, 7.105, 4.715], [1.536, 4.436, 4.72], [-1.538, 4.434, 4.719], [1.542, 0.889, 5.349], [-4.617, 6.218, 5.339], [-3.079, 8.884, 5.347], [-3.078, 3.544, 5.35], [-1.539, 6.212, 5.34], [3.077, 3.555, 5.355], [0.0, 3.546, 5.358], [-1.541, 6.206, 7.218], [-4.624, 6.213, 7.215], [1.553, 0.894, 7.229], [-3.078, 8.884, 7.228], [3.082, 3.568, 7.24], [-3.084, 3.533, 7.235], [-0.004, 3.545, 7.248], [-3.092, 5.316, 7.825], [-1.547, 7.988, 7.834], [0.009, 0.019, 7.848], [-0.011, 5.313, 7.862], [-4.613, 7.989, 7.866], [1.558, 2.661, 7.873], [-1.54, 2.665, 7.902], [-3.132, 5.286, 9.689], [-7.632, 8.014, 9.723], [-1.558, 7.98, 9.719], [1.565, 2.708, 9.762], [-4.565, 7.935, 9.765], [-0.016, 5.301, 9.767], [-1.564, 2.721, 9.824], [-1.603, 6.183, 10.302], [-3.047, 8.923, 10.368], [-4.641, 6.17, 10.4], [-3.146, 3.548, 10.418], [0.044, 3.545, 10.45], [-6.108, 8.869, 10.476], [3.106, 3.581, 10.487], [-4.537, 9.717, 11.889], [0.011, 1.794, 12.051], [-6.116, 6.802, 12.216], [-1.372, 6.413, 12.283], [-3.669, 5.012, 12.302], [1.336, 4.62, 12.408], [-1.356, 3.822, 13.146], [-3.522, 7.627, 13.312], [-7.063, 8.352, 14.376], [-3.16, 4.123, 14.88], [-1.137, 5.988, 14.954], [2.717, 1.99, 14.931], [-0.655, 2.573, 15.479], [-4.556, 6.486, 15.559], [-2.498, 8.336, 15.546], [1.385, 4.36, 15.567], [-4.333, 8.885, 17.38], [-0.419, 4.898, 17.434], [-2.981, 3.993, 17.624], [-6.891, 8.01, 17.379], [2.069, 3.285, 18.088], [-1.792, 7.274, 18.082], [-4.338, 6.358, 18.274], [-0.491, 2.38, 18.226], [-6.13, 6.978, 19.989], [-2.278, 2.962, 20.137], [-0.221, 4.731, 20.239], [-4.064, 8.741, 20.153]]}, "structure_relaxed_in_r2scan": {"lattice_angstrom": [[4.615, 2.664, 0.0], [-7.692, 7.993, 0.0], [-2.692, 4.378, 36.045]], "species": ["Sc", "Sc", "Ge", "Ge", "Sc", "Ge", "Ge", "Sc", "Sc", "Si", "Sc", "Si", "Si", "Si", "Si", "Si", "Si", "Si", "Si", "C", "C", "C", "C", "C", "C", "C", "Si", "Si", "Si", "Si", "Si", "Si", "Si", "C", "C", "C", "C", "C", "C", "C", "Si", "Si", "Si", "Si", "Si", "Si", "Si", "C", "C", "C", "C", "C", "C", "C", "Si", "Si", "Si", "Si", "Si", "Si", "Si", "C", "C", "C", "C", "C", "C", "C", "Si", "Si", "Si", "Si", "Si", "Si", "Si", "C", "C", "C", "C", "C", "C", "C", "Si", "Si", "Si", "Si", "Si", "Si", "Si", "C", "C", "C", "C", "C", "C", "C", "Si", "Si", "Si", "Si", "Si", "Si", "Si", "C", "C", "C", "C", "C", "C", "C", "Si", "Si", "Si", "Si", "Si", "Si", "Si", "C", "C", "C", "C", "C", "C", "C", "Si", "Si", "Si", "Si", "Si", "Si", "Si", "C", "C", "C", "C", "C", "C", "C", "Sc", "Sc", "Sc", "Ge", "Sc", "Sc", "Ge", "Ge", "Ge", "Ge", "Sc", "Sc", "Sc", "Sc", "Ge", "Ge", "Ge", "Ge", "Sc", "Sc", "Sc", "Sc", "Ge", "Ge", "Ge", "Ge", "Sc", "Sc"], "cartesian_positions_angstrom": [[-0.19, 7.603, -15.325], [3.691, 3.626, -15.22], [-2.783, 6.751, -15.18], [1.11, 2.75, -15.205], [1.417, 5.13, -13.251], [-0.604, 3.341, -13.348], [-4.586, 7.214, -13.198], [-2.573, 9.02, -13.045], [-2.02, 5.783, -12.724], [0.016, 7.463, -12.684], [1.665, 1.616, -12.69], [3.692, 3.548, -12.507], [-6.106, 7.128, -10.46], [-1.559, 4.36, -10.422], [-3.054, 7.148, -10.437], [0.023, 7.119, -10.381], [3.128, 1.845, -10.362], [1.53, 4.399, -10.43], [-0.068, 1.736, -10.335], [-3.045, 8.912, -9.784], [-1.532, 6.201, -9.819], [1.555, 0.911, -9.817], [-3.098, 3.52, -9.741], [-4.589, 6.249, -9.775], [-0.019, 3.515, -9.768], [3.045, 3.554, -9.639], [-1.545, 6.203, -7.9], [-3.063, 8.892, -7.88], [1.543, 0.901, -7.881], [-4.608, 6.23, -7.889], [-3.087, 3.539, -7.865], [-0.014, 3.542, -7.869], [3.062, 3.556, -7.802], [-4.61, 8.006, -7.264], [-1.532, 7.989, -7.272], [-3.081, 5.328, -7.259], [-0.013, 5.32, -7.251], [-7.679, 7.996, -7.243], [1.522, 2.659, -7.225], [-1.548, 2.67, -7.218], [-4.614, 7.997, -5.358], [-3.078, 5.331, -5.36], [-1.536, 7.991, -5.364], [-1.544, 2.67, -5.337], [-0.007, 5.327, -5.353], [0.008, -0.001, -5.346], [1.53, 2.66, -5.339], [1.542, 0.886, -4.715], [-4.616, 6.219, -4.729], [-3.074, 8.879, -4.725], [-3.084, 3.556, -4.719], [-1.541, 6.218, -4.724], [3.077, 3.55, -4.72], [-0.003, 3.554, -4.712], [1.538, 0.888, -2.831], [-4.615, 6.217, -2.831], [-3.077, 8.882, -2.831], [-3.077, 3.553, -2.831], [-1.538, 6.217, -2.831], [3.077, 3.553, -2.831], [0.0, 3.553, -2.831], [0.0, 1.776, -2.204], [-6.153, 7.105, -2.204], [-4.615, 9.77, -2.204], [0.0, 7.105, -2.204], [-3.077, 7.105, -2.204], [1.538, 4.441, -2.204], [-1.538, 4.441, -2.204], [0.0, 1.776, -0.317], [-6.153, 7.105, -0.317], [-4.615, 9.77, -0.317], [0.0, 7.105, -0.317], [-3.077, 7.105, -0.317], [1.538, 4.441, -0.317], [-1.538, 4.441, -0.317], [-4.615, 7.993, 0.307], [-3.077, 5.329, 0.307], [-1.538, 7.993, 0.307], [-1.538, 2.664, 0.307], [0.0, 5.329, 0.307], [0.0, 0.0, 0.307], [1.538, 2.664, 0.307], [-4.615, 7.993, 2.2], [-3.077, 5.329, 2.2], [-1.538, 7.993, 2.2], [-1.538, 2.664, 2.2], [0.0, 5.329, 2.2], [0.0, 0.0, 2.2], [1.538, 2.664, 2.2], [0.0, 1.776, 2.831], [-6.153, 7.105, 2.831], [-4.615, 9.77, 2.831], [0.0, 7.105, 2.831], [-3.077, 7.105, 2.831], [1.538, 4.441, 2.831], [-1.538, 4.441, 2.831], [0.001, 1.775, 4.72], [-6.154, 7.105, 4.716], [-4.614, 9.772, 4.718], [0.0, 7.1, 4.716], [-3.077, 7.104, 4.715], [1.538, 4.437, 4.719], [-1.538, 4.434, 4.718], [1.542, 0.888, 5.347], [-4.616, 6.216, 5.338], [-3.079, 8.884, 5.345], [-3.076, 3.544, 5.348], [-1.54, 6.211, 5.336], [3.078, 3.555, 5.353], [0.002, 3.545, 5.354], [-1.542, 6.203, 7.217], [-4.623, 6.209, 7.22], [1.554, 0.891, 7.233], [-3.076, 8.88, 7.232], [3.085, 3.564, 7.243], [-3.083, 3.534, 7.237], [-0.001, 3.545, 7.247], [-3.088, 5.316, 7.826], [-1.547, 7.981, 7.83], [0.012, 0.016, 7.852], [-0.013, 5.314, 7.854], [-4.611, 7.987, 7.865], [1.56, 2.659, 7.871], [-1.537, 2.665, 7.893], [-3.131, 5.283, 9.698], [-7.633, 8.009, 9.733], [-1.553, 7.974, 9.717], [1.562, 2.706, 9.764], [-4.571, 7.932, 9.765], [-0.012, 5.305, 9.76], [-1.557, 2.716, 9.817], [-1.598, 6.182, 10.32], [-3.05, 8.912, 10.367], [-4.646, 6.17, 10.389], [-3.138, 3.542, 10.408], [0.046, 3.544, 10.433], [-6.107, 8.872, 10.467], [3.112, 3.578, 10.471], [-4.526, 9.73, 11.871], [0.01, 1.792, 12.057], [-6.125, 6.797, 12.233], [-1.313, 6.402, 12.298], [-3.634, 5.048, 12.314], [1.325, 4.633, 12.412], [-1.362, 3.838, 13.171], [-3.525, 7.623, 13.361], [-7.06, 8.372, 14.402], [-3.178, 4.148, 14.896], [-1.147, 6.002, 14.972], [2.72, 2.021, 14.918], [-0.665, 2.596, 15.51], [-4.539, 6.514, 15.6], [-2.471, 8.372, 15.556], [1.372, 4.385, 15.566], [-4.357, 8.927, 17.373], [-0.42, 4.908, 17.45], [-2.992, 4.013, 17.645], [-6.903, 8.03, 17.404], [2.05, 3.324, 18.094], [-1.799, 7.302, 18.071], [-4.346, 6.38, 18.297], [-0.501, 2.397, 18.25], [-6.133, 6.98, 20.018], [-2.29, 2.964, 20.144], [-0.224, 4.718, 20.252], [-4.061, 8.748, 20.142]]}}, {"contact_face": "(111)", "contact_strains_percent": [2.0, -2.2], "area_angstrom2": 57.4, "formula": "C63Ge17Sc20Si65", "electron_barrier_eV": 1.67, "hole_barrier_eV": 1.24, "interface_energy_J_per_m2": 1.82, "rough_electron_barrier_at_the_opposite_face_eV": 0.89, "k_mesh": [6, 4, 1], "largest_force_eV_per_angstrom": 0.044, "relaxation_settled": true, "thickest_mixed_layer_angstrom": 0.0, "contact_atoms": 37, "contact_atoms_over_3.6_angstrom_from_the_semiconductors": 22, "structure_from_the_learned_potential": {"lattice_angstrom": [[4.615, 2.664, 0.0], [-7.692, 7.993, 0.0], [-3.893, 1.035, 36.007]], "species": ["Sc", "Ge", "Sc", "Ge", "Sc", "Ge", "Sc", "Ge", "Sc", "Sc", "Si", "Si", "Si", "Si", "Si", "Si", "Si", "Si", "Si", "C", "C", "C", "C", "C", "C", "C", "Si", "Si", "Si", "Si", "Si", "Si", "Si", "C", "C", "C", "C", "C", "C", "C", "Si", "Si", "Si", "Si", "Si", "Si", "Si", "C", "C", "C", "C", "C", "C", "C", "Si", "Si", "Si", "Si", "Si", "Si", "Si", "C", "C", "C", "C", "C", "C", "C", "Si", "Si", "Si", "Si", "Si", "Si", "Si", "C", "C", "C", "C", "C", "C", "C", "Si", "Si", "Si", "Si", "Si", "Si", "Si", "C", "C", "C", "C", "C", "C", "C", "Si", "Si", "Si", "Si", "Si", "Si", "Si", "C", "C", "C", "C", "C", "C", "C", "Si", "Si", "Si", "Si", "Si", "Si", "Si", "C", "C", "C", "C", "C", "C", "C", "Si", "Si", "Si", "Si", "Si", "Si", "Si", "C", "C", "C", "C", "C", "C", "C", "Sc", "Ge", "Sc", "Sc", "Ge", "Sc", "Ge", "Ge", "Sc", "Ge", "Sc", "Sc", "Sc", "Ge", "Ge", "Ge", "Ge", "Sc", "Sc", "Sc", "Sc", "Ge", "Ge", "Ge", "Ge", "Sc", "Sc"], "cartesian_positions_angstrom": [[-4.034, 6.142, -15.27], [-5.223, 8.671, -15.317], [2.118, 3.426, -15.272], [0.839, 5.941, -15.179], [0.204, 1.506, -13.304], [-0.11, 4.303, -13.263], [-1.269, 6.804, -13.106], [-6.109, 7.001, -12.882], [-4.093, 8.928, -12.846], [-2.746, 3.551, -12.633], [-3.782, 6.114, -12.594], [2.175, 3.392, -12.487], [-1.461, 4.465, -10.436], [0.008, 7.149, -10.454], [-3.126, 7.073, -10.395], [-0.016, 1.769, -10.436], [-6.177, 7.114, -10.406], [1.597, 4.353, -10.351], [3.023, 1.847, -10.325], [-3.048, 3.546, -9.899], [-1.534, 6.238, -9.819], [-3.112, 8.874, -9.822], [0.02, 3.551, -9.76], [1.515, 0.887, -9.751], [-4.651, 6.217, -9.732], [3.113, 3.565, -9.635], [-1.534, 6.227, -7.895], [-3.062, 3.553, -7.922], [-3.089, 8.881, -7.876], [0.007, 3.553, -7.869], [-4.629, 6.223, -7.856], [-6.16, 8.881, -7.858], [3.087, 3.554, -7.8], [-3.072, 5.325, -7.29], [0.01, 5.343, -7.285], [-1.549, 7.991, -7.26], [-4.617, 7.995, -7.247], [-1.539, 2.682, -7.245], [-3.067, 10.642, -7.228], [1.533, 2.661, -7.23], [-4.614, 7.995, -5.347], [-3.072, 5.326, -5.366], [-1.542, 7.991, -5.353], [-1.54, 2.676, -5.347], [0.006, 5.335, -5.366], [0.006, -0.006, -5.336], [1.536, 2.664, -5.34], [1.541, 0.887, -4.715], [-4.613, 6.213, -4.732], [-3.076, 8.877, -4.716], [-3.079, 3.557, -4.725], [-1.537, 6.215, -4.733], [3.079, 3.556, -4.722], [0.0, 3.56, -4.724], [1.538, 0.888, -2.831], [-4.615, 6.217, -2.831], [-3.077, 8.882, -2.831], [-3.077, 3.553, -2.831], [-1.538, 6.217, -2.831], [3.077, 3.553, -2.831], [0.0, 3.553, -2.831], [0.0, 1.776, -2.204], [-6.153, 7.105, -2.204], [-4.615, 9.77, -2.204], [0.0, 7.105, -2.204], [-3.077, 7.105, -2.204], [1.538, 4.441, -2.204], [-1.538, 4.441, -2.204], [0.0, 1.776, -0.317], [-6.153, 7.105, -0.317], [-4.615, 9.77, -0.317], [0.0, 7.105, -0.317], [-3.077, 7.105, -0.317], [1.538, 4.441, -0.317], [-1.538, 4.441, -0.317], [-4.615, 7.993, 0.307], [-3.077, 5.329, 0.307], [-1.538, 7.993, 0.307], [-1.538, 2.664, 0.307], [0.0, 5.329, 0.307], [0.0, 0.0, 0.307], [1.538, 2.664, 0.307], [-4.615, 7.993, 2.2], [-3.077, 5.329, 2.2], [-1.538, 7.993, 2.2], [-1.538, 2.664, 2.2], [0.0, 5.329, 2.2], [0.0, 0.0, 2.2], [1.538, 2.664, 2.2], [0.0, 1.776, 2.831], [-6.153, 7.105, 2.831], [-4.615, 9.77, 2.831], [0.0, 7.105, 2.831], [-3.077, 7.105, 2.831], [1.538, 4.441, 2.831], [-1.538, 4.441, 2.831], [-0.002, 1.777, 4.722], [-6.153, 7.103, 4.72], [-4.614, 9.768, 4.72], [0.002, 7.101, 4.724], [-3.074, 7.104, 4.722], [1.536, 4.44, 4.724], [-1.54, 4.438, 4.725], [1.537, 0.889, 5.34], [-4.612, 6.214, 5.338], [-3.077, 8.881, 5.344], [-3.076, 3.546, 5.359], [-1.536, 6.211, 5.349], [3.073, 3.552, 5.345], [-0.002, 3.553, 5.356], [1.537, 0.885, 7.227], [3.074, 3.552, 7.234], [-4.617, 6.214, 7.228], [-0.002, 3.555, 7.251], [-1.534, 6.213, 7.245], [-3.081, 8.874, 7.24], [-3.071, 3.545, 7.26], [-1.535, 7.988, 7.835], [-3.076, 5.324, 7.849], [-4.628, 7.988, 7.844], [-0.007, 0.008, 7.836], [1.533, 2.664, 7.862], [-1.522, 2.65, 7.876], [0.001, 5.325, 7.895], [-3.12, 5.332, 9.751], [1.528, 2.642, 9.764], [-1.531, 8.041, 9.74], [4.583, 2.672, 9.732], [-4.611, 7.968, 9.762], [-1.494, 2.605, 9.793], [0.06, 5.347, 9.815], [-3.085, 8.887, 10.278], [-6.167, 8.863, 10.356], [-1.56, 6.226, 10.357], [-3.003, 3.55, 10.384], [-4.616, 6.215, 10.388], [3.054, 3.5, 10.465], [0.018, 3.563, 10.495], [-1.642, 4.261, 12.049], [-1.895, 6.928, 12.235], [1.552, 3.775, 12.307], [-3.383, 9.564, 12.306], [-6.086, 8.887, 12.517], [-4.623, 6.344, 12.672], [0.372, 6.169, 13.046], [-0.487, 4.43, 14.666], [-0.154, 1.663, 14.752], [-6.692, 7.138, 14.77], [-1.765, 7.019, 14.905], [-3.046, 3.81, 15.447], [-4.628, 9.135, 15.391], [1.881, 3.682, 15.399], [-4.326, 6.365, 15.536], [0.923, 2.137, 17.327], [-0.624, 7.445, 17.379], [-6.46, 7.335, 17.504], [-0.297, 4.656, 17.464], [2.954, 4.173, 17.985], [-3.212, 6.832, 18.07], [-4.414, 9.37, 18.184], [-2.867, 4.049, 18.186], [-5.366, 7.82, 20.061], [0.772, 5.13, 19.982], [-0.479, 7.658, 20.143], [1.145, 2.375, 20.16]]}, "structure_relaxed_in_r2scan": {"lattice_angstrom": [[4.615, 2.664, 0.0], [-7.692, 7.993, 0.0], [-3.804, 1.058, 35.99]], "species": ["Sc", "Ge", "Sc", "Ge", "Sc", "Ge", "Sc", "Ge", "Sc", "Sc", "Si", "Si", "Si", "Si", "Si", "Si", "Si", "Si", "Si", "C", "C", "C", "C", "C", "C", "C", "Si", "Si", "Si", "Si", "Si", "Si", "Si", "C", "C", "C", "C", "C", "C", "C", "Si", "Si", "Si", "Si", "Si", "Si", "Si", "C", "C", "C", "C", "C", "C", "C", "Si", "Si", "Si", "Si", "Si", "Si", "Si", "C", "C", "C", "C", "C", "C", "C", "Si", "Si", "Si", "Si", "Si", "Si", "Si", "C", "C", "C", "C", "C", "C", "C", "Si", "Si", "Si", "Si", "Si", "Si", "Si", "C", "C", "C", "C", "C", "C", "C", "Si", "Si", "Si", "Si", "Si", "Si", "Si", "C", "C", "C", "C", "C", "C", "C", "Si", "Si", "Si", "Si", "Si", "Si", "Si", "C", "C", "C", "C", "C", "C", "C", "Si", "Si", "Si", "Si", "Si", "Si", "Si", "C", "C", "C", "C", "C", "C", "C", "Sc", "Ge", "Sc", "Sc", "Ge", "Sc", "Ge", "Ge", "Sc", "Ge", "Sc", "Sc", "Sc", "Ge", "Ge", "Ge", "Ge", "Sc", "Sc", "Sc", "Sc", "Ge", "Ge", "Ge", "Ge", "Sc", "Sc"], "cartesian_positions_angstrom": [[-4.118, 6.083, -15.254], [-5.32, 8.665, -15.357], [2.002, 3.402, -15.245], [0.774, 5.928, -15.154], [0.078, 1.463, -13.291], [-0.24, 4.268, -13.244], [-1.346, 6.802, -13.119], [-6.194, 6.954, -12.882], [-4.256, 8.97, -12.923], [-2.846, 3.525, -12.583], [-3.832, 6.151, -12.61], [2.021, 3.34, -12.513], [-1.438, 4.474, -10.429], [0.007, 7.147, -10.46], [-3.121, 7.094, -10.396], [-0.01, 1.781, -10.478], [-6.166, 7.109, -10.368], [1.603, 4.34, -10.341], [3.068, 1.843, -10.361], [-3.036, 3.548, -9.917], [-1.529, 6.242, -9.814], [-3.083, 8.876, -9.77], [0.028, 3.557, -9.745], [1.538, 0.893, -9.767], [-4.634, 6.217, -9.723], [3.123, 3.566, -9.648], [-1.524, 6.232, -7.892], [-3.053, 3.556, -7.922], [-3.077, 8.881, -7.86], [0.016, 3.554, -7.871], [-4.62, 6.222, -7.85], [-6.15, 8.886, -7.874], [3.098, 3.555, -7.818], [-3.062, 5.327, -7.284], [0.018, 5.345, -7.282], [-1.537, 7.991, -7.242], [-4.611, 7.997, -7.239], [-1.531, 2.682, -7.247], [-3.058, 10.651, -7.226], [1.544, 2.664, -7.231], [-4.612, 7.996, -5.346], [-3.069, 5.326, -5.364], [-1.538, 7.991, -5.348], [-1.537, 2.675, -5.351], [0.009, 5.337, -5.365], [0.01, -0.002, -5.34], [1.54, 2.663, -5.344], [1.544, 0.889, -4.713], [-4.609, 6.214, -4.729], [-3.073, 8.879, -4.716], [-3.075, 3.556, -4.726], [-1.534, 6.214, -4.73], [3.081, 3.558, -4.723], [0.003, 3.561, -4.726], [1.538, 0.888, -2.831], [-4.615, 6.217, -2.831], [-3.077, 8.882, -2.831], [-3.077, 3.553, -2.831], [-1.538, 6.217, -2.831], [3.077, 3.553, -2.831], [0.0, 3.553, -2.831], [0.0, 1.776, -2.204], [-6.153, 7.105, -2.204], [-4.615, 9.77, -2.204], [0.0, 7.105, -2.204], [-3.077, 7.105, -2.204], [1.538, 4.441, -2.204], [-1.538, 4.441, -2.204], [0.0, 1.776, -0.317], [-6.153, 7.105, -0.317], [-4.615, 9.77, -0.317], [0.0, 7.105, -0.317], [-3.077, 7.105, -0.317], [1.538, 4.441, -0.317], [-1.538, 4.441, -0.317], [-4.615, 7.993, 0.307], [-3.077, 5.329, 0.307], [-1.538, 7.993, 0.307], [-1.538, 2.664, 0.307], [0.0, 5.329, 0.307], [0.0, 0.0, 0.307], [1.538, 2.664, 0.307], [-4.615, 7.993, 2.2], [-3.077, 5.329, 2.2], [-1.538, 7.993, 2.2], [-1.538, 2.664, 2.2], [0.0, 5.329, 2.2], [0.0, 0.0, 2.2], [1.538, 2.664, 2.2], [0.0, 1.776, 2.831], [-6.153, 7.105, 2.831], [-4.615, 9.77, 2.831], [0.0, 7.105, 2.831], [-3.077, 7.105, 2.831], [1.538, 4.441, 2.831], [-1.538, 4.441, 2.831], [-0.0, 1.775, 4.724], [-6.152, 7.101, 4.72], [-4.614, 9.766, 4.72], [0.004, 7.099, 4.724], [-3.072, 7.101, 4.721], [1.537, 4.437, 4.724], [-1.539, 4.435, 4.726], [1.538, 0.887, 5.341], [-4.61, 6.213, 5.336], [-3.077, 8.878, 5.342], [-3.074, 3.542, 5.359], [-1.534, 6.208, 5.347], [3.074, 3.549, 5.345], [0.001, 3.551, 5.355], [1.541, 0.881, 7.23], [3.079, 3.549, 7.234], [-4.615, 6.21, 7.224], [0.004, 3.548, 7.252], [-1.534, 6.209, 7.24], [-3.08, 8.867, 7.236], [-3.067, 3.54, 7.26], [-1.532, 7.983, 7.833], [-3.073, 5.318, 7.847], [-4.625, 7.982, 7.844], [-0.002, 0.0, 7.835], [1.54, 2.661, 7.868], [-1.516, 2.647, 7.88], [0.001, 5.321, 7.89], [-3.122, 5.328, 9.742], [1.537, 2.623, 9.768], [-1.529, 8.026, 9.726], [4.584, 2.652, 9.72], [-4.614, 7.953, 9.761], [-1.494, 2.592, 9.794], [0.056, 5.343, 9.803], [-3.085, 8.865, 10.282], [-6.173, 8.844, 10.366], [-1.56, 6.216, 10.365], [-3.008, 3.534, 10.376], [-4.617, 6.199, 10.385], [3.064, 3.49, 10.475], [0.016, 3.557, 10.493], [-1.642, 4.32, 11.981], [-1.9, 7.015, 12.214], [1.538, 3.828, 12.248], [-3.362, 9.672, 12.276], [-6.036, 8.953, 12.521], [-4.604, 6.36, 12.681], [0.355, 6.181, 13.051], [-0.502, 4.46, 14.655], [-0.14, 1.7, 14.762], [-6.749, 7.148, 14.786], [-1.785, 7.056, 14.868], [-3.058, 3.86, 15.432], [-4.666, 9.151, 15.379], [1.888, 3.727, 15.353], [-4.325, 6.4, 15.519], [0.896, 2.16, 17.314], [-0.65, 7.458, 17.367], [-6.48, 7.366, 17.49], [-0.314, 4.679, 17.436], [2.937, 4.181, 17.954], [-3.235, 6.842, 18.067], [-4.43, 9.381, 18.17], [-2.902, 4.056, 18.174], [-5.382, 7.818, 20.026], [0.744, 5.135, 19.976], [-0.468, 7.674, 20.148], [1.146, 2.374, 20.129]]}}, {"contact_face": "(001)", "contact_strains_percent": [5.7, 2.2], "area_angstrom2": 65.6, "formula": "C72Ge18Sc21Si74", "electron_barrier_eV": 0.98, "hole_barrier_eV": 1.93, "interface_energy_J_per_m2": 1.6, "rough_electron_barrier_at_the_opposite_face_eV": 1.04, "k_mesh": [4, 4, 1], "largest_force_eV_per_angstrom": 0.074, "relaxation_settled": true, "thickest_mixed_layer_angstrom": 0.2, "contact_atoms": 39, "contact_atoms_over_3.6_angstrom_from_the_semiconductors": 21, "structure_from_the_learned_potential": {"lattice_angstrom": [[6.153, 5.329, 0.0], [-6.153, 5.329, 0.0], [-1.46, 2.12, 35.392]], "species": ["Sc", "Sc", "Sc", "Ge", "Ge", "Ge", "Sc", "Sc", "Ge", "Si", "Ge", "Sc", "Si", "Si", "Si", "Si", "Si", "Si", "Si", "Si", "Si", "C", "C", "C", "C", "C", "C", "C", "C", "Si", "Si", "Si", "Si", "Si", "Si", "Si", "Si", "C", "C", "C", "C", "C", "C", "C", "C", "Si", "Si", "Si", "Si", "Si", "Si", "Si", "Si", "C", "C", "C", "C", "C", "C", "C", "C", "Si", "Si", "Si", "Si", "Si", "Si", "Si", "Si", "C", "C", "C", "C", "C", "C", "C", "C", "Si", "Si", "Si", "Si", "Si", "Si", "Si", "Si", "C", "C", "C", "C", "C", "C", "C", "C", "Si", "Si", "Si", "Si", "Si", "Si", "Si", "Si", "C", "C", "C", "C", "C", "C", "C", "C", "Si", "Si", "Si", "Si", "Si", "Si", "Si", "Si", "C", "C", "C", "C", "C", "C", "C", "C", "Si", "Si", "Si", "Si", "Si", "Si", "Si", "Si", "C", "C", "C", "C", "C", "C", "C", "C", "Si", "Si", "Si", "Si", "Si", "Si", "Si", "Si", "C", "C", "C", "C", "C", "C", "C", "C", "Sc", "Sc", "Sc", "Sc", "Sc", "Sc", "Ge", "Ge", "Ge", "Ge", "Ge", "Ge", "Ge", "Sc", "Sc", "Sc", "Sc", "Sc", "Sc", "Ge", "Ge", "Ge", "Ge", "Ge", "Ge", "Sc", "Sc", "Sc"], "cartesian_positions_angstrom": [[-1.618, 3.46, -14.841], [0.342, 8.783, -14.732], [2.556, 3.46, -14.715], [-3.605, 5.863, -14.666], [4.498, 5.917, -14.728], [0.394, 5.831, -14.653], [0.476, 1.205, -13.006], [2.352, 6.461, -12.863], [4.523, 4.185, -12.834], [0.716, 4.079, -12.821], [-4.013, 4.048, -12.797], [-1.582, 6.179, -12.669], [-1.611, 3.103, -12.24], [0.025, 7.123, -10.518], [-3.109, 7.114, -10.506], [4.606, 4.471, -10.43], [1.483, 4.424, -10.425], [-4.572, 4.439, -10.377], [-0.041, 1.814, -10.353], [3.145, 7.163, -10.329], [-1.544, 4.357, -10.254], [-1.534, 6.204, -9.871], [1.55, 6.222, -9.85], [-4.619, 6.221, -9.799], [3.057, 3.554, -9.83], [0.005, 8.888, -9.828], [4.622, 6.213, -9.71], [0.018, 3.554, -9.654], [-3.1, 3.562, -9.627], [-1.538, 6.227, -7.916], [3.066, 3.556, -7.911], [0.004, 8.883, -7.905], [1.541, 6.22, -7.902], [-4.615, 6.221, -7.882], [4.618, 6.213, -7.838], [0.01, 3.553, -7.806], [-3.086, 3.556, -7.788], [-1.541, 7.999, -7.299], [-0.002, 5.348, -7.266], [-3.07, 5.35, -7.251], [3.067, 5.324, -7.262], [0.01, 10.649, -7.254], [1.521, 7.983, -7.247], [1.552, 2.659, -7.244], [-1.537, 2.659, -7.213], [-3.072, 5.341, -5.348], [-1.538, 7.995, -5.372], [-1.536, 2.662, -5.329], [0.0, 5.34, -5.355], [1.531, 7.988, -5.347], [0.006, -0.005, -5.352], [1.547, 2.662, -5.347], [3.073, 5.326, -5.356], [-4.615, 6.217, -4.719], [3.081, 3.551, -4.727], [-3.08, 3.556, -4.724], [-1.536, 6.224, -4.726], [-0.004, 8.878, -4.726], [4.616, 6.21, -4.722], [0.006, 3.558, -4.724], [1.54, 6.216, -4.721], [-4.615, 6.217, -2.831], [3.077, 3.553, -2.831], [-3.077, 3.553, -2.831], [-1.538, 6.217, -2.831], [0.0, 8.882, -2.831], [4.615, 6.217, -2.831], [0.0, 3.553, -2.831], [1.538, 6.217, -2.831], [0.0, 1.776, -2.204], [1.538, 4.441, -2.204], [-4.615, 4.441, -2.204], [-3.077, 7.105, -2.204], [4.615, 4.441, -2.204], [3.077, 7.105, -2.204], [-1.538, 4.441, -2.204], [0.0, 7.105, -2.204], [0.0, 1.776, -0.317], [1.538, 4.441, -0.317], [-4.615, 4.441, -0.317], [-3.077, 7.105, -0.317], [4.615, 4.441, -0.317], [3.077, 7.105, -0.317], [-1.538, 4.441, -0.317], [0.0, 7.105, -0.317], [-3.077, 5.329, 0.307], [-1.538, 7.993, 0.307], [-1.538, 2.664, 0.307], [0.0, 5.329, 0.307], [1.538, 7.993, 0.307], [0.0, 0.0, 0.307], [1.538, 2.664, 0.307], [3.077, 5.329, 0.307], [-3.077, 5.329, 2.2], [-1.538, 7.993, 2.2], [-1.538, 2.664, 2.2], [0.0, 5.329, 2.2], [1.538, 7.993, 2.2], [0.0, 0.0, 2.2], [1.538, 2.664, 2.2], [3.077, 5.329, 2.2], [0.0, 1.776, 2.831], [1.538, 4.441, 2.831], [-4.615, 4.441, 2.831], [-3.077, 7.105, 2.831], [4.615, 4.441, 2.831], [3.077, 7.105, 2.831], [-1.538, 4.441, 2.831], [0.0, 7.105, 2.831], [0.002, 1.776, 4.716], [1.539, 4.434, 4.718], [-4.618, 4.441, 4.719], [-3.077, 7.098, 4.718], [4.614, 4.435, 4.718], [3.076, 7.106, 4.716], [-1.536, 4.442, 4.719], [-0.002, 7.105, 4.716], [-4.616, 6.216, 5.357], [3.077, 3.539, 5.349], [-3.076, 3.559, 5.343], [-1.537, 6.216, 5.357], [-0.001, 8.88, 5.354], [4.619, 6.214, 5.338], [0.001, 3.551, 5.354], [1.534, 6.213, 5.338], [4.62, 6.212, 7.214], [1.532, 6.212, 7.214], [-3.077, 3.563, 7.223], [3.076, 3.527, 7.233], [-1.535, 6.224, 7.244], [-4.62, 6.224, 7.244], [0.012, 8.874, 7.241], [-0.012, 3.545, 7.241], [3.076, 5.313, 7.79], [-1.56, 2.654, 7.836], [1.56, 7.983, 7.835], [-3.077, 5.354, 7.878], [-0.009, 5.323, 7.873], [-6.146, 5.323, 7.873], [-1.526, 7.99, 7.887], [1.525, 2.661, 7.887], [3.078, 5.31, 9.637], [-1.625, 2.645, 9.726], [1.625, 7.975, 9.727], [-3.076, 5.383, 9.774], [0.029, 5.281, 9.772], [6.127, 5.282, 9.772], [1.481, 2.713, 9.797], [-1.479, 8.041, 9.798], [-3.076, 3.637, 10.414], [1.589, 6.168, 10.373], [4.568, 6.168, 10.376], [0.111, 8.835, 10.399], [3.078, 3.574, 10.394], [-0.11, 3.505, 10.399], [-1.504, 6.255, 10.534], [-4.647, 6.255, 10.535], [-4.663, 4.437, 12.084], [-1.49, 4.438, 12.084], [-3.072, 7.352, 12.066], [3.082, 5.166, 12.212], [-0.313, 1.685, 12.042], [0.32, 7.006, 12.043], [3.079, 7.677, 13.164], [0.996, 3.748, 13.391], [-1.002, 9.049, 13.395], [-3.086, 5.633, 14.215], [3.072, 6.176, 15.193], [0.291, 0.387, 14.461], [-0.312, 5.729, 14.462], [3.07, 3.205, 15.21], [1.072, 8.363, 15.13], [-1.071, 3.038, 15.133], [-3.08, 5.605, 16.938], [0.974, 5.543, 16.961], [5.172, 5.547, 16.968], [-3.08, 2.693, 17.058], [1.015, 2.584, 16.943], [-1.02, 7.909, 16.934], [3.065, 6.067, 18.798], [0.996, 0.751, 18.802], [-1.002, 6.076, 18.798], [3.084, 3.154, 18.795], [0.966, 8.516, 18.813], [-0.98, 3.19, 18.824]]}, "structure_relaxed_in_r2scan": {"lattice_angstrom": [[6.153, 5.329, 0.0], [-6.153, 5.329, 0.0], [-1.481, 2.154, 35.433]], "species": ["Sc", "Sc", "Sc", "Ge", "Ge", "Ge", "Sc", "Sc", "Ge", "Si", "Ge", "Sc", "Si", "Si", "Si", "Si", "Si", "Si", "Si", "Si", "Si", "C", "C", "C", "C", "C", "C", "C", "C", "Si", "Si", "Si", "Si", "Si", "Si", "Si", "Si", "C", "C", "C", "C", "C", "C", "C", "C", "Si", "Si", "Si", "Si", "Si", "Si", "Si", "Si", "C", "C", "C", "C", "C", "C", "C", "C", "Si", "Si", "Si", "Si", "Si", "Si", "Si", "Si", "C", "C", "C", "C", "C", "C", "C", "C", "Si", "Si", "Si", "Si", "Si", "Si", "Si", "Si", "C", "C", "C", "C", "C", "C", "C", "C", "Si", "Si", "Si", "Si", "Si", "Si", "Si", "Si", "C", "C", "C", "C", "C", "C", "C", "C", "Si", "Si", "Si", "Si", "Si", "Si", "Si", "Si", "C", "C", "C", "C", "C", "C", "C", "C", "Si", "Si", "Si", "Si", "Si", "Si", "Si", "Si", "C", "C", "C", "C", "C", "C", "C", "C", "Si", "Si", "Si", "Si", "Si", "Si", "Si", "Si", "C", "C", "C", "C", "C", "C", "C", "C", "Sc", "Sc", "Sc", "Sc", "Sc", "Sc", "Ge", "Ge", "Ge", "Ge", "Ge", "Ge", "Ge", "Sc", "Sc", "Sc", "Sc", "Sc", "Sc", "Ge", "Ge", "Ge", "Ge", "Ge", "Ge", "Sc", "Sc", "Sc"], "cartesian_positions_angstrom": [[-1.592, 3.47, -14.871], [0.369, 8.771, -14.733], [2.576, 3.462, -14.711], [-3.564, 5.888, -14.663], [4.539, 5.876, -14.777], [0.392, 5.852, -14.645], [0.494, 1.213, -13.021], [2.43, 6.476, -12.931], [4.567, 4.164, -12.841], [0.749, 4.087, -12.806], [-3.978, 4.059, -12.798], [-1.574, 6.142, -12.63], [-1.572, 3.109, -12.279], [0.03, 7.125, -10.521], [-3.117, 7.123, -10.515], [4.606, 4.476, -10.43], [1.478, 4.438, -10.405], [-4.574, 4.446, -10.37], [-0.04, 1.819, -10.363], [3.123, 7.16, -10.347], [-1.544, 4.357, -10.257], [-1.54, 6.206, -9.866], [1.541, 6.224, -9.81], [-4.621, 6.226, -9.785], [3.054, 3.566, -9.828], [0.005, 8.895, -9.824], [4.614, 6.221, -9.718], [0.014, 3.556, -9.644], [-3.102, 3.562, -9.632], [-1.541, 6.219, -7.921], [3.062, 3.554, -7.91], [0.004, 8.884, -7.907], [1.537, 6.218, -7.888], [-4.617, 6.22, -7.878], [4.613, 6.213, -7.846], [0.006, 3.552, -7.804], [-3.088, 3.553, -7.796], [-1.542, 7.996, -7.298], [-0.006, 5.344, -7.249], [-3.073, 5.344, -7.243], [3.067, 5.323, -7.252], [0.003, 10.652, -7.247], [1.521, 7.986, -7.238], [1.548, 2.659, -7.236], [-1.54, 2.658, -7.209], [-3.075, 5.34, -5.348], [-1.541, 7.994, -5.374], [-1.54, 2.658, -5.331], [-0.004, 5.339, -5.351], [1.528, 7.989, -5.347], [0.002, -0.005, -5.353], [1.544, 2.661, -5.347], [3.071, 5.325, -5.355], [-4.617, 6.216, -4.716], [3.08, 3.551, -4.724], [-3.082, 3.556, -4.72], [-1.539, 6.224, -4.721], [-0.007, 8.879, -4.724], [4.613, 6.209, -4.717], [0.002, 3.556, -4.72], [1.537, 6.216, -4.717], [-4.615, 6.217, -2.831], [3.077, 3.553, -2.831], [-3.077, 3.553, -2.831], [-1.538, 6.217, -2.831], [0.0, 8.882, -2.831], [4.615, 6.217, -2.831], [0.0, 3.553, -2.831], [1.538, 6.217, -2.831], [0.0, 1.776, -2.204], [1.538, 4.441, -2.204], [-4.615, 4.441, -2.204], [-3.077, 7.105, -2.204], [4.615, 4.441, -2.204], [3.077, 7.105, -2.204], [-1.538, 4.441, -2.204], [0.0, 7.105, -2.204], [0.0, 1.776, -0.317], [1.538, 4.441, -0.317], [-4.615, 4.441, -0.317], [-3.077, 7.105, -0.317], [4.615, 4.441, -0.317], [3.077, 7.105, -0.317], [-1.538, 4.441, -0.317], [0.0, 7.105, -0.317], [-3.077, 5.329, 0.307], [-1.538, 7.993, 0.307], [-1.538, 2.664, 0.307], [0.0, 5.329, 0.307], [1.538, 7.993, 0.307], [0.0, 0.0, 0.307], [1.538, 2.664, 0.307], [3.077, 5.329, 0.307], [-3.077, 5.329, 2.2], [-1.538, 7.993, 2.2], [-1.538, 2.664, 2.2], [0.0, 5.329, 2.2], [1.538, 7.993, 2.2], [0.0, 0.0, 2.2], [1.538, 2.664, 2.2], [3.077, 5.329, 2.2], [0.0, 1.776, 2.831], [1.538, 4.441, 2.831], [-4.615, 4.441, 2.831], [-3.077, 7.105, 2.831], [4.615, 4.441, 2.831], [3.077, 7.105, 2.831], [-1.538, 4.441, 2.831], [0.0, 7.105, 2.831], [0.001, 1.777, 4.717], [1.539, 4.436, 4.717], [-4.618, 4.444, 4.718], [-3.077, 7.101, 4.718], [4.614, 4.437, 4.717], [3.077, 7.108, 4.717], [-1.536, 4.444, 4.718], [-0.001, 7.106, 4.717], [-4.616, 6.218, 5.353], [3.077, 3.542, 5.348], [-3.077, 3.563, 5.339], [-1.537, 6.219, 5.353], [-0.001, 8.881, 5.351], [4.618, 6.214, 5.336], [0.001, 3.552, 5.351], [1.535, 6.214, 5.336], [4.618, 6.214, 7.215], [1.535, 6.213, 7.215], [-3.077, 3.564, 7.222], [3.076, 3.533, 7.236], [-1.536, 6.226, 7.244], [-4.618, 6.226, 7.244], [0.011, 8.877, 7.242], [-0.011, 3.548, 7.242], [3.076, 5.316, 7.8], [-1.56, 2.658, 7.83], [1.56, 7.986, 7.829], [-3.077, 5.356, 7.876], [-0.01, 5.327, 7.868], [-6.144, 5.327, 7.868], [-1.528, 7.992, 7.885], [1.527, 2.662, 7.885], [3.076, 5.318, 9.653], [-1.608, 2.648, 9.719], [1.608, 7.978, 9.718], [-3.077, 5.372, 9.78], [0.032, 5.292, 9.769], [6.121, 5.293, 9.769], [1.493, 2.708, 9.796], [-1.494, 8.038, 9.796], [-3.076, 3.625, 10.393], [1.579, 6.185, 10.366], [4.573, 6.184, 10.365], [0.097, 8.84, 10.386], [3.076, 3.572, 10.402], [-0.098, 3.51, 10.388], [-1.509, 6.249, 10.526], [-4.645, 6.248, 10.526], [-4.665, 4.43, 12.072], [-1.485, 4.429, 12.072], [-3.077, 7.35, 12.102], [3.071, 5.18, 12.231], [-0.283, 1.684, 12.062], [0.277, 7.022, 12.054], [3.078, 7.678, 13.193], [0.984, 3.775, 13.437], [-0.986, 9.121, 13.427], [-3.072, 5.564, 14.22], [3.08, 6.231, 15.197], [0.368, 0.443, 14.476], [-0.358, 5.77, 14.463], [3.079, 3.177, 15.243], [1.076, 8.379, 15.152], [-1.083, 3.053, 15.157], [-3.088, 5.568, 16.964], [0.988, 5.517, 16.937], [5.165, 5.518, 16.941], [-3.084, 2.691, 17.079], [1.029, 2.541, 16.944], [-1.029, 7.874, 16.945], [3.069, 6.038, 18.808], [0.973, 0.759, 18.827], [-0.979, 6.074, 18.818], [3.083, 3.181, 18.787], [0.943, 8.524, 18.835], [-0.953, 3.196, 18.838]]}}], "notes_on_the_results": {"notes": ["the search could add or remove atoms at the chemical potentials given, as if from a reservoir, and the interface energy includes what that gained; had the two crystals been their only source, with pure elements left over, the same cells would give 2.23 J/m², or less if those elements reacted in turn"]}, "run_times": ["structure search with the learned potential PET-MAD, 5 runs (123 to 185 atoms): 610 to 1,089 s each on 16 vCPUs (AMD EPYC).", "r²SCAN relaxation in our DFT code, 4 runs (123 to 185 atoms): 144 to 394 s each on 16 vCPUs (AMD EPYC, Intel Xeon).", "r²SCAN single point in our DFT code (123 atoms): 268 s on 16 vCPUs (AMD EPYC).", "r²SCAN single point in our DFT code, 3 runs (165 to 185 atoms): 148 to 320 s each on 16 vCPUs (AMD EPYC, Intel Xeon)."]}